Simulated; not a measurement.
{"formula": "ScPd8Ag2", "space_group": "C2/m", "property": "plasma frequency and Fermi velocity", "method": {"name": "r²SCAN", "program": "The DFT code and BoltzTraP2 26.3.1", "known_error": "In our tests on 28 metals, its plasma frequencies missed the measured ones by 13% in the median and were mostly too high, most of all in the magnets Fe and FeSn, at 1.7 and 2.6 times the measured."}, "notes": ["BoltzTraP2 interpolated the bands from 7192 irreducible k-points. The sums over the Fermi surface are at 300 K, without spin–orbit coupling. The plasma frequency is Drude's, unscreened. All electrons are taken to have one mean free path λ, which isn't calculated. Correlations that make electrons heavier are left out."], "structure": {"cell": {"a": 14.266, "b": 3.973, "c": 6.294, "beta": 105.7}, "sites": [["Sc", "2a", 0, 0, 0], ["Pd", "4i", 0.0886, 0, 0.4511], ["Pd", "4i", 0.1806, 0, 0.9089], ["Pd", "4i", 0.3659, 0, 0.8228], ["Pd", "4i", 0.4551, 0, 0.2732], ["Ag", "4i", 0.2731, 0, 0.3622]], "relaxed_in": "r²SCAN", "starting_structure": "a calculated one from the Alexandria database"}, "values": {"plasma_frequency_eV": 3.77, "rms_fermi_velocity_1e5_m_per_s": 3.62, "resistivity_times_mean_free_path_1e-16_ohm_m2": 15.5, "lowest_plasma_frequency_eV": 3.26, "highest_plasma_frequency_eV": 4.04, "resistivity_times_mean_free_path_along_best_axis_1e-16_ohm_m2": 13.0, "resistivity_times_mean_free_path_along_worst_axis_1e-16_ohm_m2": 20.8}, "ground_state": {"method": "r²SCAN", "program": "dft", "energy_above_hull_meV_per_atom": 11, "magnetic_order": "none"}, "notes_on_the_results": {"notes": ["The plasma frequency is 4.04 eV at 30° from [101], 3.96 along b and 3.26 at 14° from [10−1], with a root mean square of 3.77. On their own k-mesh, these sums have 0.65 states per eV and atom at the Fermi level.", "The resistivity times λ is 13.0 × 10⁻¹⁶ Ω m² along b, 14.6 at 32° from [101] and 20.8 at 11° from [10−1], with a harmonic mean of 15.5."]}, "run_times": {"this_property": ["r²SCAN single point with band energies, 21 runs (11 atoms, 280 k-points): from 11 s (bands at 128 k-points) to 34 s (bands at 799 k-points) on 16 vCPUs (AMD EPYC), summing to 8.1 min.", "BoltzTraP2, band interpolation and Boltzmann transport, 4 runs (11 atoms, 8 bands): from 6 s (128 irreducible k-points) to 33 s (2,646 irreducible k-points) on 4 vCPUs (Intel Xeon), summing to 54 s.", "BoltzTraP2, band interpolation and Boltzmann transport (11 atoms, 8 bands, 7,192 irreducible k-points): 2.2 min on 32 vCPUs (Intel Xeon).", "Together these used 3.4 vCPU-hours."]}}